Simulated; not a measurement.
{"material": "amorphous SiO₂/largely crystalline HfO₂ with an oxide layer of 50% Lu and 50% P", "family": "dipole layers between amorphous silica and largely crystalline hafnia", "design": {"dopant": "P", "codopant": "Lu", "share": 50}, "added_cations_1e14_per_cm2": {"Lu": 3.63, "P": 3.63}, "method": "Learned potentials made this structure. NEP89 quenched the two films, and PET-MAD relaxed them, and then, with every mass set to 25 u, melted the middle of the stack at 5000 K, held it at 3200 K for 4.5 ps, cooled it to 1400 K in 9 ps and then to 100 K, and relaxed it. r²SCAN at 500 eV (PAW, Γ point, dipole correction) then relaxed it for up to 12 steps, towards 0.12 eV/Å. Atoms tagged 0 stayed where the potentials put them, and those tagged 2 moved as one body. The undoped stacks' and crystalline oxides' values were calculated beforehand in the DFT code, with the same PAW files. A threshold shift is the vacuum step of a blank, which is the same stack with a layer of HfO₂, less this stack's. In trials with P alone, no chain of bonds joined the silica to the hafnia in 3 of 16 cells. The shift of such a cell is that of two separate faces with the oxide between them, and not of a bonded gate stack.", "check_against_measurements": "This method missed its check: for six elements, differences between mean shifts were 0.32 V off, where 0.25 was allowed and predicting no change gives 0.44. That supports a large change's direction, and not its size. The other quantities are unchecked. No measured shift was compared for Lu. No measured shift was compared for P.", "limits": "There is no silicon channel, gate metal or fixed charge, and the layer was put at the interface by hand. The potentials have no explicit long-range electrostatics. PET-MAD's energies favour large dipoles more than r²SCAN's do, so it probably exaggerates differences between layers. The slab's free faces can set its gap. The melt's height is fixed by an assumed volume for each oxide, which the added thickness mostly repeats.", "note": "This is one small glass. Its step scatters from glass to glass by 0.6 to 1.2 V, depending on the layer, so only the mean of many is a prediction. A state's shares are as the DFT code divides it among the atoms, and another division would give other shares.", "zero_of_the_shifts": "The blank only adds HfO₂ to HfO₂, which should shift nothing, yet its vacuum step lies 0.26 ± 0.05 V from that of the stack with no layer, for an unknown cause. So the zero of these shifts is unsure by about that much, and those from the blank were mostly more negative than the measured ones.", "threshold_shift_of_all_cells_V": {"mean": -0.295, "standard_error": 0.094, "cells": 126, "mean_from_the_stack_with_no_layer": -0.034}, "left_out_of_the_mean_because": "the gap was under 0.2 eV", "r2SCAN": {"vacuum_step_hafnia_less_silica_eV": -1.669, "slab_gap_eV": 0.014, "highest_filled_state_shares": {"Si": 0.03, "O": 0.96, "Hf": 0.0, "P": 0.01, "Lu": 0.0}, "lowest_empty_state_shares": {"Si": 0.0, "O": 0.96, "Hf": 0.03, "P": 0.0, "Lu": 0.01}, "threshold_shift_V": -0.172, "largest_force_left_eV_per_angstrom": 0.097, "dopants": {"Lu": {"effective_coordination_number": 5.66, "oxygen_bond_angstrom": 2.237, "share_of_its_oxygens_on_Si": 0.05, "share_of_its_oxygens_on_Hf": 0.55}, "P": {"effective_coordination_number": 3.44, "oxygen_bond_angstrom": 1.541, "share_of_its_oxygens_on_Si": 0.08, "share_of_its_oxygens_on_Hf": 0.23}}, "Si_O_Si_bridges": 46, "oxygens_on_one_Si": 4, "O_O_bonds": 0}, "structure_from_the_learned_potentials": {"cell_angstrom": [10.5, 10.5, 30.0], "elements": "Si O O O O Si Si O O O Si O Si O O Si Si O Si Si O O O O O O O Si O O Si O O O O O O O Si O Si Si O O Si O Si O O O O Si O O O O Si O O O Si O O Si O O Si O O Si Si Si O O O O Hf O O Hf Hf O O O O O Hf O O O O O Hf O O O Hf O O O O O O Hf O O Hf Hf Hf O O O O O Hf O O Hf Hf Hf O O Hf O O Hf O O O O Hf Hf O O Hf O Hf O Hf Hf O Hf Hf O P O Lu O O P O P O O O Lu O Lu Lu O O P O O O O O O", "tags": "111110100100100011010101010011010011110010011010100100100001111001011011112111211211121112121122212211112122121221111112222221212122112222122222111111111111111111111111", "positions_angstrom": [[8.03, 1.364, 14.8], [7.212, 8.97, 12.142], [2.284, 8.889, 11.175], [1.259, 1.154, 15.249], [4.738, 4.609, 14.481], [1.683, 9.349, 6.043], [9.182, 6.875, 9.703], [3.358, 4.165, 8.638], [4.925, 0.256, 5.8], [8.242, 8.102, 10.052], [9.61, 0.079, 6.227], [5.833, 0.377, 8.267], [3.395, 2.939, 11.334], [0.012, 7.313, 8.919], [5.95, 8.423, 5.471], [5.747, 9.278, 8.537], [8.323, 1.815, 10.149], [1.851, 2.415, 11.676], [7.364, 8.308, 6.315], [6.017, 1.558, 12.229], [2.105, 6.207, 7.886], [0.352, 4.433, 12.356], [8.967, 1.576, 6.049], [10.279, 2.168, 13.237], [4.511, 8.769, 7.591], [5.569, 8.926, 10.055], [7.072, 8.589, 7.898], [4.584, 9.181, 5.997], [10.0, 9.111, 11.616], [4.643, 2.462, 12.427], [1.116, 0.447, 8.348], [3.484, 4.49, 11.229], [8.209, 4.13, 6.739], [3.106, 8.949, 5.319], [0.913, 6.701, 15.341], [1.87, 6.624, 12.096], [8.373, 0.205, 10.38], [5.317, 0.104, 12.037], [8.014, 2.541, 6.971], [8.266, 6.064, 8.639], [8.47, 9.266, 11.112], [0.682, 6.831, 7.514], [0.907, 7.991, 6.436], [1.102, 10.498, 12.854], [5.627, 9.062, 11.659], [1.533, 2.036, 8.333], [0.31, 0.852, 13.993], [8.243, 2.182, 8.543], [1.271, 5.11, 9.978], [2.145, 10.183, 7.354], [6.48, 2.259, 6.563], [0.975, 9.791, 11.38], [10.131, 0.107, 7.784], [10.202, 5.732, 6.858], [6.963, 1.519, 13.574], [7.892, 6.78, 6.146], [8.597, 5.654, 7.09], [3.987, 2.076, 7.373], [8.492, 9.428, 5.907], [9.744, 6.259, 11.084], [0.315, 2.889, 11.912], [3.435, 6.759, 9.962], [9.677, 2.532, 10.754], [5.31, 1.259, 7.004], [0.48, 10.253, 5.348], [3.666, 2.027, 9.984], [3.064, 2.584, 8.571], [0.985, 0.086, 9.945], [4.485, 7.982, 12.133], [2.675, 5.5, 9.206], [3.078, 7.485, 11.372], [0.746, 5.662, 11.406], [3.686, 2.62, 20.522], [4.64, 2.427, 15.524], [1.882, 9.282, 22.867], [5.416, 2.854, 18.304], [1.61, 0.933, 17.203], [3.672, 7.936, 20.744], [8.88, 9.282, 22.865], [3.591, 9.408, 19.308], [1.875, 6.742, 20.553], [3.632, 8.956, 24.679], [9.07, 8.139, 18.81], [6.939, 2.678, 20.703], [0.073, 0.191, 21.033], [1.877, 1.309, 22.665], [10.497, 4.161, 19.195], [1.844, 2.61, 18.56], [3.616, 5.358, 20.953], [5.381, 4.03, 22.865], [8.831, 2.888, 19.143], [8.882, 4.034, 22.869], [5.431, 6.77, 20.524], [0.242, 2.742, 20.668], [3.63, 1.263, 24.62], [0.13, 6.515, 24.63], [3.632, 10.395, 23.149], [8.788, 5.368, 19.17], [7.131, 6.514, 24.625], [1.882, 4.034, 22.864], [0.16, 5.402, 20.954], [7.124, 0.239, 21.101], [3.639, 0.11, 21.033], [5.436, 1.347, 20.575], [0.134, 3.704, 24.678], [7.055, 7.832, 20.613], [5.38, 7.81, 24.255], [0.13, 10.397, 23.15], [7.178, 4.099, 19.341], [7.13, 3.704, 24.681], [1.898, 5.289, 19.08], [0.13, 8.958, 24.678], [8.878, 1.31, 22.669], [5.262, 0.11, 19.026], [3.646, 4.144, 19.144], [5.433, 5.257, 19.061], [0.176, 7.93, 20.807], [8.791, 1.414, 20.528], [8.819, 6.913, 20.472], [8.88, 7.81, 24.256], [8.882, 6.561, 22.671], [3.632, 6.514, 24.627], [5.38, 2.558, 24.255], [5.378, 1.309, 22.669], [0.13, 1.264, 24.622], [1.879, 1.614, 20.561], [7.129, 8.955, 24.68], [0.216, 10.006, 17.31], [5.378, 6.557, 22.672], [1.952, 8.031, 18.817], [8.881, 2.559, 24.254], [1.88, 7.811, 24.259], [8.946, 0.168, 19.0], [7.076, 5.337, 21.038], [0.131, 5.149, 23.156], [5.382, 9.28, 22.863], [3.632, 5.148, 23.154], [7.132, 1.263, 24.626], [0.072, 9.39, 19.361], [7.131, 5.146, 23.153], [1.88, 6.561, 22.674], [1.881, 2.559, 24.251], [7.132, 10.397, 23.152], [3.631, 3.705, 24.679], [5.327, 7.838, 17.044], [1.847, 0.094, 19.235], [8.497, 9.44, 17.12], [6.953, 2.169, 11.019], [3.524, 4.837, 17.189], [3.908, 3.33, 14.46], [0.089, 6.094, 17.495], [10.107, 6.523, 16.102], [10.114, 3.463, 17.043], [6.167, 9.109, 16.788], [9.158, 7.69, 16.025], [2.265, 6.579, 17.088], [4.964, 7.867, 18.597], [5.484, 4.59, 16.532], [5.346, 0.92, 17.052], [9.264, 5.252, 15.501], [3.368, 0.088, 17.205], [8.917, 3.898, 16.245], [8.552, 2.926, 15.095], [9.307, 0.345, 14.549], [6.151, 6.607, 16.705], [7.612, 4.103, 17.041], [7.375, 0.803, 16.159], [3.954, 7.8, 16.373]]}, "structure_after_r2SCAN": {"cell_angstrom": [10.5, 10.5, 30.0], "elements": "Si O O O O Si Si O O O Si O Si O O Si Si O Si Si O O O O O O O Si O O Si O O O O O O O Si O Si Si O O Si O Si O O O O Si O O O O Si O O O Si O O Si O O Si O O Si Si Si O O O O Hf O O Hf Hf O O O O O Hf O O O O O Hf O O O Hf O O O O O O Hf O O Hf Hf Hf O O O O O Hf O O Hf Hf Hf O O Hf O O Hf O O O O Hf Hf O O Hf O Hf O Hf Hf O Hf Hf O P O Lu O O P O P O O O Lu O Lu Lu O O P O O O O O O", "tags": "111110100100100011010101010011010011110010011010100100100001111001011011112111211211121112121122212211112122121221111112222221212122112222122222111111111111111111111111", "positions_angstrom": [[7.779, 1.039, 14.712], [7.163, 8.969, 12.144], [2.257, 8.847, 11.178], [0.903, 0.912, 15.294], [4.28, 4.225, 14.521], [1.683, 9.349, 6.043], [9.176, 6.868, 9.699], [3.358, 4.165, 8.638], [4.925, 0.256, 5.8], [8.208, 8.064, 10.077], [9.61, 0.079, 6.227], [5.833, 0.377, 8.267], [3.279, 2.796, 11.358], [0.012, 7.313, 8.919], [5.95, 8.423, 5.471], [5.747, 9.278, 8.537], [8.255, 1.787, 10.132], [1.73, 2.343, 11.634], [7.364, 8.308, 6.315], [5.9, 1.473, 12.131], [2.105, 6.207, 7.886], [0.322, 4.388, 12.374], [8.967, 1.576, 6.049], [10.195, 2.134, 13.272], [4.511, 8.769, 7.591], [5.548, 8.835, 10.034], [7.072, 8.589, 7.898], [4.584, 9.181, 5.997], [9.972, 9.065, 11.583], [4.53, 2.363, 12.394], [1.116, 0.447, 8.348], [3.38, 4.379, 11.371], [8.209, 4.13, 6.739], [3.106, 8.949, 5.319], [0.443, 6.069, 15.203], [1.851, 6.588, 12.139], [8.336, 0.182, 10.385], [5.19, 0.037, 11.916], [8.014, 2.541, 6.971], [8.266, 6.064, 8.639], [8.434, 9.242, 11.115], [0.682, 6.831, 7.514], [0.907, 7.991, 6.436], [1.026, 10.474, 12.82], [5.59, 8.999, 11.628], [1.533, 2.036, 8.333], [0.099, 0.726, 13.924], [8.243, 2.182, 8.543], [1.334, 5.05, 10.048], [2.145, 10.183, 7.354], [6.48, 2.259, 6.563], [0.941, 9.752, 11.348], [10.131, 0.107, 7.784], [10.202, 5.732, 6.858], [6.775, 1.375, 13.498], [7.892, 6.78, 6.146], [8.597, 5.654, 7.09], [3.987, 2.076, 7.373], [8.492, 9.428, 5.907], [9.754, 6.222, 11.064], [0.206, 2.848, 11.934], [3.444, 6.683, 10.03], [9.573, 2.522, 10.786], [5.31, 1.259, 7.004], [0.48, 10.253, 5.348], [3.628, 1.998, 9.982], [3.064, 2.584, 8.571], [0.986, 0.065, 9.936], [4.465, 7.924, 12.157], [2.675, 5.5, 9.206], [3.051, 7.456, 11.408], [0.727, 5.629, 11.449], [3.177, 2.028, 20.459], [4.447, 2.027, 15.533], [1.406, 8.64, 22.771], [5.006, 2.2, 18.439], [1.206, 0.418, 17.166], [3.218, 7.322, 20.66], [8.405, 8.64, 22.77], [3.158, 8.819, 19.256], [1.414, 6.133, 20.463], [3.157, 8.314, 24.584], [8.514, 7.564, 18.649], [6.544, 2.066, 20.706], [-0.407, -0.493, 20.894], [1.402, 0.668, 22.57], [10.072, 3.47, 19.236], [1.33, 2.053, 18.55], [3.145, 4.753, 20.806], [4.905, 3.389, 22.77], [8.382, 2.194, 19.026], [8.406, 3.392, 22.773], [4.965, 6.161, 20.429], [-0.258, 2.058, 20.676], [3.155, 0.621, 24.524], [-0.346, 5.873, 24.534], [3.157, 9.753, 23.053], [8.384, 4.722, 19.123], [6.656, 5.872, 24.529], [1.407, 3.392, 22.768], [-0.27, 4.757, 20.907], [6.645, -0.389, 20.973], [3.164, -0.486, 20.941], [4.946, 0.818, 20.462], [-0.342, 3.062, 24.583], [6.621, 7.22, 20.529], [4.905, 7.168, 24.16], [-0.345, 9.755, 23.054], [6.736, 3.447, 19.29], [6.654, 3.062, 24.585], [1.357, 4.73, 18.94], [-0.345, 8.316, 24.583], [8.403, 0.668, 22.573], [4.793, -0.463, 18.955], [3.163, 3.555, 19.079], [4.999, 4.674, 18.93], [-0.317, 7.277, 20.62], [8.312, 0.754, 20.464], [8.352, 6.253, 20.419], [8.405, 7.168, 24.16], [8.407, 5.92, 22.576], [3.157, 5.872, 24.532], [4.905, 1.917, 24.159], [4.903, 0.667, 22.573], [-0.345, 0.622, 24.526], [1.416, 0.966, 20.515], [6.654, 8.313, 24.584], [-0.254, 9.514, 17.199], [4.903, 5.915, 22.576], [1.529, 7.462, 18.733], [8.406, 1.917, 24.159], [1.405, 7.169, 24.164], [8.419, -0.538, 18.893], [6.611, 4.745, 20.933], [-0.344, 4.507, 23.061], [4.906, 8.639, 22.768], [3.156, 4.506, 23.058], [6.656, 0.621, 24.53], [-0.342, 8.76, 19.218], [6.656, 4.504, 23.058], [1.404, 5.92, 22.579], [1.406, 1.917, 24.156], [6.657, 9.755, 23.056], [3.155, 3.063, 24.584], [4.89, 7.377, 16.985], [1.4, -0.509, 19.132], [8.06, 8.986, 16.901], [6.848, 2.117, 10.961], [3.067, 4.257, 17.14], [3.607, 2.857, 14.496], [-0.494, 6.143, 17.386], [9.605, 6.232, 15.909], [9.744, 3.309, 17.084], [5.657, 8.689, 16.684], [8.749, 7.423, 15.579], [1.77, 6.008, 17.011], [4.594, 7.352, 18.542], [5.075, 4.223, 16.539], [4.966, 0.387, 16.982], [8.651, 4.955, 15.543], [2.968, -0.36, 17.079], [8.502, 3.571, 16.282], [8.329, 2.541, 15.157], [9.081, 0.136, 14.292], [5.789, 6.213, 16.609], [7.155, 3.587, 17.033], [7.077, 0.319, 15.979], [3.494, 7.248, 16.372]]}, "run_times": ["melt and quench of 2 cells with the learned potential PET-MAD, 64 runs (168 atoms): 2,691 to 5,800 s each on 4 vCPUs (AMD EPYC, Intel Xeon).", "r²SCAN relaxation, 128 runs (168 atoms): 142 to 1,393 s each on 16 vCPUs (AMD EPYC, Intel Xeon).", "HSE06 single point, 4 runs (168 atoms): 432 to 876 s each on 16 vCPUs (AMD EPYC, Intel Xeon)."]}